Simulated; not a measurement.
{"title": "On fluorinated monoclinic HfO₂(-111), with 18.3 F per nm², one Hf atom takes 2 hfac in exchange for the surface's halide", "sort": "ligand exchange", "process": "A model of a step in thermal atomic layer etching. Materials and reagents are varied systematically, so this pair needn't be a known or workable etch.", "surface": "fluorinated monoclinic HfO₂(-111), with 18.3 F per nm². The reacting atom is one of the top Hf atoms, chosen for its bonds to F. As prepared it has 5 F and 3 O as neighbours, of which 1 F is terminal. But the starting surface here is a rebuilt form that a search found, 1.19 eV below the prepared one in r²SCAN+rVV10, in which the Hf atom has already come out onto the surface, 6.3 Å from its site, and has 6 F as neighbours. An O and an F have also traded sites 8 Å from that atom, which gives 0.2 eV of that gain.", "notation": "Each energy is that of its equation's right side less the left, so it's negative where energy is released. What isn't in square brackets is a gas. hfac is hexafluoroacetylacetonate.", "series": [{"series": "On fluorides and fluorinated surfaces, a metal atom takes 2 hfac in exchange for the surface's halide", "what_changes": "the surface", "here": "fluorinated monoclinic HfO₂(-111), with 18.3 F per nm²"}, {"series": "On surfaces of HfO₂ that end in a halide, a metal atom takes 2 hfac in exchange for the surface's halide", "what_changes": "the face or the site", "here": "fluorinated monoclinic HfO₂(-111), with 18.3 F per nm²"}, {"series": "On fluorinated monoclinic HfO₂(-111), with 18.3 F per nm², one Hf atom takes 2 of an anionic ligand in exchange for the surface's halide", "what_changes": "the ligand", "here": "hfac"}, {"series": "On fluorinated monoclinic HfO₂(-111), with 18.3 F per nm², one Hf atom takes one hfac after another", "what_changes": "their number", "here": 2}], "method": {"slab": "The slab was cut from the bulk crystal, with 3 trilayers, of which the lowest is held. Some of the top layer's O were each exchanged for two F, at places that were sought with the learned potential PET-MAD and ranked in r²SCAN+rVV10. That layer is an oxyfluoride, with about a quarter of the F below the surface. Its back has the same ending, which is held too. For this record DFT relaxed all but the 48 held atoms of the slab's 132 (Hf₃₆O₄₈F₄₈), in a periodic cell of 11.87 by 12.09 Å at 114° (1.31 nm²) that is 30 Å high.", "dft": "Plane-wave PAW DFT in our DFT code, with a cutoff of 570 eV (around which the plane waves fade out), the Γ point alone, Gaussian smearing of 0.02 eV and a dipole correction. Each gas is one molecule in a box, at the same cutoff. Structures were converged on r²SCAN+rVV10's own forces, to 0.03 eV/Å unless a doubt says otherwise, by our optimiser, in which a learned potential only chooses the next point. Each energy is then a single point with a search for lower electronic states, magnetic ones included. The values in HSE06-D3(BJ), rev-vdW-DF2, RPBE and ωB97M-V are such single points on r²SCAN+rVV10's structures, and not those methods' own minima or saddles. RPBE has no dispersion term, so can put a state that dispersion binds, as it does a large adsorbed molecule, far too high.", "search": "Each changed surface was searched with the potential PET-MAD-S 1.6, learned from r²SCAN without spin, with D3(BJ) added, in 480 to 816 relaxations from random starts, short hot dynamics, ligands placed anew and hops of anions. Only forms in which every ligand is whole and bonded to the reacting atom, and no other metal atom has moved by over 1.6 Å, were counted. Those counts include a deeper search, from new starts and with more moves of anions, for the starting surface, the surface with 1 hfac on its Hf atom and 1 F fewer, the surface with 2 hfac on its Hf atom and 2 F fewer and the surface without its Hf atom and 4 F. The prepared surface stays the start unless DFT puts another form over 0.1 eV lower. A further search began from a form of the state before that DFT had relaxed. More starts were then made from these states' forms and their relatives' (with other ligands, or more or fewer, on this slab or a like one), and most were first relaxed and ranked with a second learned potential. Such a start led DFT to the given form of [the starting surface], [the surface with 1 hfac on its Hf atom and 1 F fewer] and [the surface without its Hf atom and 4 F]. This record's counts and times leave out that ranking, and the starts that weren't kept. Molecules' shapes and spins were searched with the learned potential OrbMol-v2. DFT relaxed the lowest one or few of each, and its own lowest is given. A lower form may exist."}, "known_errors": ["This sort missed our check against the temperatures at which chlorosilanes and TiCl₄ begin to etch fluoride powders, which tests only an order. Over 17 cases, the energy of an atom's whole removal from one flat face in r²SCAN+rVV10 put 28 of 38 like pairs (74%) in the measured order, where the mark was 75% and chance gives 50%. Those cases rest on seven slabs, and no other ligand or sort of surface was tested.", "A search with twice the effort and another seed led DFT to a form of one of the changed surfaces over 0.1 eV lower in 11 of 46 repeated cases (by up to 1.33 eV). Those repeats were made without any deeper search. On halides, slabs with 1.5 to 2.1 times the atoms changed 12 cases' energies by 0.076 eV on average (2.1% of their mean size), and by at most 0.22. VASP, on the same structures and where it found the same total moments, changed 26 cases' energies by 0.035 eV on average (1.3% of their mean size), and by at most 0.18. A finer k-mesh changed 24 cases' energies by 0.007 eV on average (0.2% of their mean size), and by at most 0.08.", "With two or more ligands on the atom, one search alone can miss a far lower form. ", "Molecules and crystals passed our check of the changes between like cases, against measured or tabulated enthalpies, which include the vibrations that these energies lack. r²SCAN+rVV10's mean errors, with their shares of the enthalpies' mean size, were 0.17 eV (5%) for 19 sublimations of halides, 0.10 eV (9%) for 13 gaseous dimers and adducts, 0.31 eV (33%) for 9 gas reactions that each exchange two to four F for Cl (half of it from InF₃ alone) and 0.33 eV (35%) for 4 reactions that form gaseous acetylacetonates. In the first two groups its values mostly lie above the enthalpies. On r²SCAN+rVV10's structures the four shares were 4, 8, 50 and 52% in HSE06-D3(BJ); 11, 10, 39 and 46% in rev-vdW-DF2; 43, 42, 41 and 53% in RPBE; 4, 5, 35 and 24% in ωB97M-V.", "Energies are electronic ones, extrapolated to no smearing, with no zero-point, thermal or entropy terms and no spin–orbit coupling. They hold for this slab and coverage, and the slab's size wasn't varied for this case.", "These are differences between minima. No barrier was calculated, nor any decomposition of the ligands, and each gas is the one written molecule, though some would condense or form larger ones."], "doubts": ["Some of these results are doubtful; see the notes after them."], "values": [{"quantity": "energy to take up the last ligand from its acid", "definition": "[the surface with 1 hfac on its Hf atom and 1 F fewer] + Hhfac → [the surface with 2 hfac on its Hf atom and 2 F fewer] + HF", "eV": {"r²SCAN+rVV10": -0.58, "HSE06-D3(BJ)": -0.52, "rev-vdW-DF2": -0.38, "RPBE": 0.41, "ωB97M-V": -0.61}, "agreement": "The 4 methods with dispersion agree on the sign, and span 0.23 eV, or 40% of r²SCAN+rVV10's value. RPBE, without dispersion, has the opposite sign to r²SCAN+rVV10."}, {"quantity": "energy for the atom to leave with its ligands", "definition": "[the surface with 2 hfac on its Hf atom and 2 F fewer] → [the surface without its Hf atom and 4 F] + HfF₂(hfac)₂", "eV": {"r²SCAN+rVV10": 3.53, "HSE06-D3(BJ)": 3.2, "rev-vdW-DF2": 2.52, "RPBE": -0.31, "ωB97M-V": 3.62}, "agreement": "The 4 methods with dispersion agree on the sign, and span 1.10 eV, or 31% of r²SCAN+rVV10's value. RPBE, without dispersion, has the opposite sign to r²SCAN+rVV10."}, {"quantity": "energy for the atom to leave as its plain halide", "definition": "[the starting surface] → [the surface without its Hf atom and 4 F] + HfF₄", "eV": {"r²SCAN+rVV10": 2.78, "HSE06-D3(BJ)": 2.59, "rev-vdW-DF2": 2.19, "RPBE": 1.03, "ωB97M-V": 2.87}, "agreement": "The 4 methods with dispersion agree on the sign, and span 0.68 eV, or 24% of r²SCAN+rVV10's value. RPBE, without dispersion, has the same sign as r²SCAN+rVV10."}, {"quantity": "energy of the whole removal from this site", "definition": "[the starting surface] + 2 Hhfac → [the surface without its Hf atom and 4 F] + HfF₂(hfac)₂ + 2 HF", "eV": {"r²SCAN+rVV10": 2.25, "HSE06-D3(BJ)": 2.14, "rev-vdW-DF2": 1.89, "RPBE": 1.35, "ωB97M-V": 2.23}, "agreement": "The 4 methods with dispersion agree on the sign, and span 0.36 eV, or 16% of r²SCAN+rVV10's value. RPBE, without dispersion, has the same sign as r²SCAN+rVV10."}], "notes": ["With 1 hfac, 1 of the surface's own O has changed site. That state's energy includes this, on which the methods can differ much.", "With 1 hfac, the Hf atom has moved 6.3 Å from its place in the rebuilt surface.", "With 2 hfac, 1 of the surface's own O has changed site. That state's energy includes this, on which the methods can differ much."], "states": {"about": "All of these are r²SCAN+rVV10's, unless a key names another method. An atom's number is its place in the cell, and a bonded neighbour is any atom within about 1.3 times the sum of the covalent radii. A slab's gap and edges are those of the whole thin slab at its k-points, surface states and underside included, so they aren't the material's own. Where a molecule has no bound empty level, its LUMO is a state of its box. The dipole is the whole cell's, and is positive where its positive end is on top. Numbers differ from state to state. Positions are those of the reacting atom, its ligands and their bonded neighbours, or of the atoms around a vacancy, with the vacuum along +z.", "each": [{"state": "the starting surface", "formula": "Hf₃₆O₄₈F₄₈", "other_starts_relaxed_by_dft_lie_higher_by_eV": [0.22, 0.35, 0.62, 0.67, 0.68, 0.76, 0.77, 0.9, 1.19], "bonded_neighbours_Å": {"Hf112": "F127 1.88, F131 1.89, F95 1.89, F125 2.19, F130 2.20, F128 2.22"}, "bonds_that_tie_it_to_the_surface_Å": {"Hf112": [2.19, 2.2, 2.22]}, "bader_charges_e": {"Hf112": 2.85}, "gap_eV": {"r²SCAN+rVV10": 5.09, "HSE06-D3(BJ)": 6.27}, "band_edges_from_the_vacuum_eV": {"r²SCAN+rVV10": {"highest_filled": -9.91, "lowest_empty": -4.83}, "HSE06-D3(BJ)": {"highest_filled": -10.78, "lowest_empty": -4.51}}, "dipole_e_Å": -0.24, "positions_Å": "F95 0.26 -3.77 18.75; Hf112 -0.50 -2.18 18.07; F125 -1.22 -0.74 16.59; F127 -1.98 -1.86 19.19; F128 0.85 -2.43 16.33; F130 -1.84 -3.41 16.84; F131 0.70 -0.86 18.68"}, {"state": "the surface with 1 hfac on its Hf atom and 1 F fewer", "formula": "Hf₃₆C₅HO₅₀F₅₃", "other_starts_relaxed_by_dft_lie_higher_by_eV": [0.41, 0.5, 0.68, 0.73, 0.8, 1.69, 1.69, 1.69, 1.69], "bonded_neighbours_Å": {"Hf112": "F100 1.88, F131 2.11, F124 2.17, F122 2.17, F127 2.18, O144 2.09, O132 2.10"}, "bonds_that_tie_it_to_the_surface_Å": {"Hf112": [2.11, 2.17, 2.17, 2.18]}, "ligands'_bonds_to_metal_atoms_Å": ["hfac: O132–Hf112 2.10, O144–Hf112 2.09"], "rise_from_its_starting_place_Å": -0.4, "bader_charges_e": {"Hf112": 2.86, "O132": -1.21, "O144": -1.21, "sum over the ligands": -0.63}, "gap_eV": {"r²SCAN+rVV10": 3.43, "HSE06-D3(BJ)": 4.29}, "dipole_e_Å": 0.11}, {"state": "the surface with 2 hfac on its Hf atom and 2 F fewer", "formula": "Hf₃₆C₁₀H₂O₅₂F₅₈", "other_starts_relaxed_by_dft_lie_higher_by_eV": [0.0, 0.06, 0.3, 0.4, 1.99, 2.05, 2.05, 2.07], "bonded_neighbours_Å": {"Hf112": "F120 2.06, F101 2.09, F128 2.13, O131 2.08, O145 2.09, O157 2.09, O143 2.11"}, "bonds_that_tie_it_to_the_surface_Å": {"Hf112": [2.06, 2.09, 2.13]}, "ligands'_bonds_to_metal_atoms_Å": ["hfac: O131–Hf112 2.08, O143–Hf112 2.11", "hfac: O145–Hf112 2.09, O157–Hf112 2.09"], "rise_from_its_starting_place_Å": -0.14, "bader_charges_e": {"Hf112": 2.85, "O131": -1.21, "O143": -1.2, "O145": -1.21, "O157": -1.21, "sum over the ligands": -1.24}, "gap_eV": {"r²SCAN+rVV10": 3.17, "HSE06-D3(BJ)": 4.02}, "band_edges_from_the_vacuum_eV": {"r²SCAN+rVV10": {"highest_filled": -7.73, "lowest_empty": -4.55}, "HSE06-D3(BJ)": {"highest_filled": -8.23, "lowest_empty": -4.21}}, "dipole_e_Å": 1.08, "positions_Å": "F101 -1.06 -0.69 16.50; Hf112 -0.28 -2.00 17.93; F120 0.88 -2.54 16.30; F128 -1.65 -3.19 16.81; O131 -2.01 -1.88 19.07; C132 -2.84 -2.81 19.35; C133 -4.26 -2.30 19.56; F134 -5.10 -3.27 19.93; F135 -4.69 -1.77 18.41; F136 -4.28 -1.35 20.50; C137 -2.54 -4.16 19.44; C138 -1.23 -4.60 19.24; C139 -0.86 -6.07 19.46; F140 -0.14 -6.52 18.45; F141 -1.94 -6.84 19.61; F142 -0.13 -6.16 20.59; O143 -0.26 -3.87 18.90; H144 -3.31 -4.87 19.70; O145 1.65 -2.08 18.72; C146 2.53 -1.20 19.00; C147 3.89 -1.82 19.33; F148 3.75 -2.64 20.38; F149 4.80 -0.89 19.65; F150 4.34 -2.54 18.30; C151 2.31 0.16 19.08; C152 1.01 0.63 18.97; C153 0.71 2.10 19.27; F154 1.78 2.87 19.06; F155 0.37 2.20 20.58; F156 -0.30 2.55 18.55; O157 -0.01 -0.09 18.74; H158 3.13 0.84 19.27"}, {"state": "Hhfac", "formula": "C₅H₂O₂F₆", "bonded_neighbours_Å": {"H1": "O14 1.01"}, "bader_charges_e": {"H1": 0.65, "O14": -1.16}}, {"state": "HF", "formula": "HF", "bonded_neighbours_Å": {"H1": "F2 0.92"}, "bader_charges_e": {"H1": 0.72, "F2": -0.72}}, {"state": "the surface without its Hf atom and 4 F", "formula": "Hf₃₅O₄₈F₄₄", "other_starts_relaxed_by_dft_lie_higher_by_eV": [0.29, 0.32, 0.35, 0.35, 0.69, 0.93, 1.0, 1.0, 1.02, 1.18], "bonded_neighbours_Å": {"F124": "Hf105 1.89", "F126": "Hf111 1.89", "F121": "Hf103 1.89", "Hf105": "F124 1.89, F100 2.22, O93 2.11, O110 2.14, O88 2.18, O86 2.21, O80 2.23", "F123": "Hf106 1.90", "Hf112": "F127 1.87, F116 2.10, F99 2.22, F113 2.43, O85 2.05, O110 2.12, O88 2.14", "Hf106": "F123 1.90, F119 2.18, O89 2.10, O108 2.12, O85 2.14, O91 2.23, O79 2.27"}, "gap_eV": {"r²SCAN+rVV10": 5.04, "HSE06-D3(BJ)": 6.23}, "dipole_e_Å": -0.01, "positions_Å": "Hf105 -3.50 9.35 14.50; Hf106 2.61 13.06 14.53; Hf112 -0.61 10.79 15.18; F121 -6.46 10.78 16.63; F123 2.82 12.85 16.41; F124 -3.72 9.42 16.38; F126 -7.11 7.24 16.94"}, {"state": "HfF₂(hfac)₂", "formula": "HfC₁₀H₂O₄F₁₄", "bonded_neighbours_Å": {"Hf1": "F3 1.89, F2 1.89, O30 2.09, O16 2.09, O4 2.20, O18 2.20"}, "bader_charges_e": {"Hf1": 2.81, "F2": -0.7, "F3": -0.7, "O4": -1.22, "O16": -1.22, "O18": -1.22, "O30": -1.22}, "homo_lumo_gap_eV": {"r²SCAN+rVV10": 3.33, "HSE06-D3(BJ)": 4.17}, "positions_Å": "Hf1 8.13 10.56 8.05; F2 8.10 10.43 6.16; F3 6.39 10.01 8.55; O4 8.73 10.68 10.16; C5 9.61 10.05 10.81; C6 9.94 10.67 12.17; F7 10.44 11.90 11.98; F8 8.83 10.79 12.91; F9 10.83 9.96 12.86; C10 10.28 8.89 10.39; C11 9.98 8.32 9.17; C12 10.65 7.00 8.76; F13 9.71 6.07 8.55; F14 11.48 6.54 9.71; F15 11.34 7.17 7.64; O16 9.18 8.77 8.29; H17 10.99 8.43 11.05; O18 10.14 11.45 7.98; C19 10.55 12.58 8.35; C20 12.08 12.68 8.44; F21 12.52 11.81 9.37; F22 12.64 12.35 7.28; F23 12.50 13.90 8.79; C24 9.77 13.69 8.67; C25 8.39 13.62 8.58; C26 7.54 14.87 8.84; F27 6.72 14.65 9.87; F28 6.80 15.15 7.77; F29 8.29 15.94 9.13; O30 7.70 12.60 8.29; H31 10.24 14.62 8.95"}, {"state": "HfF₄", "formula": "HfF₄", "bonded_neighbours_Å": {"Hf1": "F5 1.89, F2 1.89, F4 1.89, F3 1.89"}, "bader_charges_e": {"Hf1": 2.78, "F5": -0.69}}]}, "notes_on_the_results": {"doubts": ["In the surface with 1 hfac on its Hf atom and 1 F fewer, 4 atoms that lay over 6 Å from the site have moved by over 0.9 Å, so its energy includes a wider rearrangement, and may depend on the cell.", "In the surface with 2 hfac on its Hf atom and 2 F fewer the ligands come within 2.8 Å of their periodic images, so its energy is that of a crowded layer."]}, "run_times": ["r²SCAN+rVV10 relaxation in our DFT code, with the learned potential PET-MAD choosing the steps, 45 runs (127 to 158 atoms): 49 to 982 s each on 16 vCPUs (AMD EPYC, AMD EPYC 9755, Intel Xeon).", "r²SCAN+rVV10 single point in our DFT code, with a search for lower electronic states, 45 runs (127 to 158 atoms): 107 to 796 s each on 16 vCPUs (AMD EPYC, AMD EPYC 9755, Intel Xeon).", "search for low forms with the learned potential PET-MAD and D3(BJ), 12 runs (127 to 158 atoms): 1,210 to 7,821 s each on 16 vCPUs (AMD EPYC, Intel Xeon).", "search for low forms with the learned potential PET-MAD and D3(BJ), 2 runs (132 atoms): 2,645 to 3,143 s each on 32 vCPUs (AMD EPYC).", "rev-vdW-DF2 single point in our DFT code, with a search for lower electronic states, 5 runs (127 to 158 atoms): 71 to 180 s each on 16 vCPUs (AMD EPYC, AMD EPYC 9755, Intel Xeon).", "RPBE single point in our DFT code, with a search for lower electronic states, 5 runs (127 to 158 atoms): 51 to 252 s each on 16 vCPUs (AMD EPYC, AMD EPYC 9755, Intel Xeon).", "HSE06-D3(BJ) single point in our DFT code, with a search for lower electronic states, 4 runs (127 to 145 atoms): 23 to 27 s each on one H100.", "ωB97M-V single point in our DFT code, with a search for lower electronic states, 4 runs (127 to 145 atoms): 56 to 75 s each on one H100.", "HSE06-D3(BJ) single point in our DFT code, with a search for lower electronic states (158 atoms): 1,581 s on 16 vCPUs (Intel Xeon).", "ωB97M-V single point in our DFT code, with a search for lower electronic states (158 atoms): 3,130 s on 16 vCPUs (Intel Xeon).", "search for a molecule's low forms with the learned potential OrbMol-v2, 4 runs (2 to 31 atoms): 16 to 145 s each on 8 vCPUs (AMD EPYC, Intel Xeon).", "r²SCAN+rVV10 relaxation of a molecule in our DFT code, with the learned potential OrbMol-v2 choosing the steps, 4 runs (2 to 31 atoms): 12 to 43 s each on 16 vCPUs (AMD EPYC).", "r²SCAN+rVV10 single point of a molecule in our DFT code, with a search for lower electronic states, 2 runs (15 to 31 atoms): 29 to 65 s each on 16 vCPUs (AMD EPYC).", "rev-vdW-DF2 single point of a molecule in our DFT code, with a search for lower electronic states, 2 runs (15 to 31 atoms): 20 to 54 s each on 16 vCPUs (AMD EPYC).", "RPBE single point of a molecule in our DFT code, with a search for lower electronic states, 2 runs (15 to 31 atoms): 13 to 28 s each on 16 vCPUs (AMD EPYC).", "HSE06-D3(BJ) single point of a molecule in our DFT code, with a search for lower electronic states, 3 runs (5 to 31 atoms): 11 to 19 s each on one H200.", "ωB97M-V single point of a molecule in our DFT code, with a search for lower electronic states, 2 runs (15 to 31 atoms): 22 to 55 s each on one H200.", "r²SCAN+rVV10 single point of a molecule in our DFT code, with a search for lower electronic states, 2 runs (2 to 5 atoms): 32 to 57 s each on 8 vCPUs (AMD EPYC).", "rev-vdW-DF2 single point of a molecule in our DFT code, with a search for lower electronic states, 2 runs (2 to 5 atoms): 18 to 22 s each on 8 vCPUs (AMD EPYC).", "RPBE single point of a molecule in our DFT code, with a search for lower electronic states, 2 runs (2 to 5 atoms): 9 to 11 s each on 8 vCPUs (AMD EPYC).", "HSE06-D3(BJ) single point of a molecule in our DFT code, with a search for lower electronic states (2 atoms): 19 s on 8 vCPUs (AMD EPYC).", "ωB97M-V single point of a molecule in our DFT code, with a search for lower electronic states (2 atoms): 66 s on 8 vCPUs (AMD EPYC).", "ωB97M-V single point of a molecule in our DFT code, with a search for lower electronic states (5 atoms): 17 s on one H100."]}